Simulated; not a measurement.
{"material": "amorphous Ta₀.₆La₀.₄O₂.₁ on Si", "family": "amorphous insulators on silicon, germanium and other cubic channels", "design": {"channel": "Si", "host": "Ta", "guest": "La", "share": 0.4, "nitrogen": 0}, "what": "one periodic stack of amorphous Ta₀.₆La₀.₄O₂.₁ and Si(001), with two interfaces", "formula": "La14Ta20O87Si88", "method": "A stack is periodic, with two abrupt interfaces on Si(001), and has no native oxide, interlayer, hydrogen or fixed charge. The insulator has just enough extra anions to take the electrons of the faces' cut bonds. The insulator was melted and quenched between the faces by the learned potential PET-MAD, with every mass set to 25 u, under restraints that keep the channel whole, its back bonds free of anions, the anions apart and the film unpolarised. Then r²SCAN relaxed it for up to about eight steps at one k-point, with the channel's inner planes held, and lined up the two sides by the potentials at their atoms. The insulator's edges are medians over 6 cells of the glass alone, which PET-MAD quenched and r²SCAN relaxed. They are from PBE0 with 1/ε∞ of exact exchange, in one snapshot of PET-MAD's zero-point and 300 K vibrations. The channel's edges are HSE06's at r²SCAN's lattice, with the valence edge raised as spin–orbit coupling raises r²SCAN's. The code is our DFT code, but for the channel's lattice and spin–orbit shift and the glass's ε∞, which are VASP's.", "check_against_measurements": {"summary": "This method failed its check, against internal photoemission from one group on 12 channels and photoemission from seven groups on silicon. Between channels, a change in the insulator's conduction edge over the channel's valence edge was 0.68 eV off (root mean square), where 0.5 was allowed and predicting no change gives 0.70. A change of insulator was 0.69 eV off for electrons, against 0.64, and 0.87 for holes, against 0.92. Without silica, both were about twice as far off as predicting no change. Against internal photoemission, the conduction edges of insulators other than silica lay 0.5 eV too low on silicon, on average, and 0.5 eV too high on germanium. Barriers for holes were 0.7 eV too high on average, and Al₂O₃'s and HfO₂'s on silicon 0.9 to 2.3 eV too high. Nine of the alloy channels weren't compared, SiGe among them. The channel's gap, which the barrier for electrons subtracts, is unchecked, as are the density, the permittivity and the bonds.", "properties": {}}, "caveats": ["The potential feels no long-range field, and it sets where the ions near the interface end up, and so the interface's dipole. Melting eight pairs again in r²SCAN moved their mean barriers by up to 0.7 eV, and the standard errors leave that out.", "A stack has a gap if r²SCAN gives it over 0.3 eV at its one k-point. The others are averaged in, and the mean is unsound if they are the majority.", "By our own rule, a cell is partly crystallised if its cations' strongest Bragg peak is over half a perfect crystal's. Glassy ones have 0.15 to 0.4 of it, and some lie between.", "The hybrid's gaps of these glasses can miss those of real films by about 2 eV either way. Silica's is 9.9 eV against a measured 8.9 (Afanas'ev and Stesmans, 2000)."], "against_photoemission": "This very pair wasn't compared. In the check's Ta₂O₅ on Si, the barrier for holes is 0.53 eV above one group's measured value. This design may miss by another amount.", "this_stack": {"electron_barrier_ev": 1.327, "hole_barrier_ev": 3.421, "r2scan_gap_at_one_k_point_ev": 1.116}, "mean_of_all_stacks": {"electron_barrier_ev": 1.12, "hole_barrier_ev": 3.628, "percent_with_a_gap": 90.0}, "partly_crystallised": false, "strongest_bragg_peak_of_the_cations": 0.33, "mean_atom_of_the_channel_faces": {"bonds_to_insulator_anions": 2.062, "bonds_to_insulator_cations": 0.0, "bonds_along_the_face": 0.0, "share_with_under_four_bonds": 0.0}, "largest_force_left_ev_angstrom": 0.301, "quench_ps": 13.8, "structure_from_learned_potential": {"lattice_angstrom": [[10.88, 0.0, 0.0], [0.0, 10.88, 0.0], [0.0, 0.0, 31.796]], "sites_fractional": [["Si", 0.9802, 0.9792, 0.4269], ["Si", 0.2686, 0.2685, 0.4277], ["Si", 0.9726, 0.4831, 0.4314], ["Si", 0.2768, 0.7785, 0.4305], ["Si", 0.4761, 0.9919, 0.4258], ["Si", 0.7677, 0.2668, 0.423], ["Si", 0.4785, 0.484, 0.4334], ["Si", 0.7554, 0.7755, 0.4276], ["Si", 0.1215, 0.3791, 0.3881], ["Si", 0.3686, 0.1283, 0.383], ["Si", 0.1266, 0.8729, 0.3865], ["Si", 0.3702, 0.6214, 0.3886], ["Si", 0.6145, 0.3756, 0.3869], ["Si", 0.8778, 0.1233, 0.3835], ["Si", 0.618, 0.88, 0.3844], ["Si", 0.8675, 0.6263, 0.3879], ["Si", 0.0035, 0.2521, 0.3427], ["Si", 0.2462, 0.9991, 0.342], ["Si", 0.9989, 0.7469, 0.3439], ["Si", 0.2457, 0.5018, 0.3438], ["Si", 0.4999, 0.2486, 0.342], ["Si", 0.7481, 0.0004, 0.3418], ["Si", 0.4967, 0.7453, 0.3436], ["Si", 0.7451, 0.4997, 0.3438], ["Si", 0.125, 0.125, 0.2994], ["Si", 0.375, 0.375, 0.2994], ["Si", 0.125, 0.625, 0.2994], ["Si", 0.375, 0.875, 0.2994], ["Si", 0.625, 0.125, 0.2994], ["Si", 0.875, 0.375, 0.2994], ["Si", 0.625, 0.625, 0.2994], ["Si", 0.875, 0.875, 0.2994], ["Si", 0.0, 0.0, 0.2566], ["Si", 0.25, 0.25, 0.2566], ["Si", 0.0, 0.5, 0.2566], ["Si", 0.25, 0.75, 0.2566], ["Si", 0.5, 0.0, 0.2566], ["Si", 0.75, 0.25, 0.2566], ["Si", 0.5, 0.5, 0.2566], ["Si", 0.75, 0.75, 0.2566], ["Si", 0.125, 0.375, 0.2139], ["Si", 0.375, 0.125, 0.2139], ["Si", 0.125, 0.875, 0.2139], ["Si", 0.375, 0.625, 0.2139], ["Si", 0.625, 0.375, 0.2139], ["Si", 0.875, 0.125, 0.2139], ["Si", 0.625, 0.875, 0.2139], ["Si", 0.875, 0.625, 0.2139], ["Si", 0.0, 0.25, 0.1711], ["Si", 0.25, 0.0, 0.1711], ["Si", 0.0, 0.75, 0.1711], ["Si", 0.25, 0.5, 0.1711], ["Si", 0.5, 0.25, 0.1711], ["Si", 0.75, 0.0, 0.1711], ["Si", 0.5, 0.75, 0.1711], ["Si", 0.75, 0.5, 0.1711], ["Si", 0.125, 0.125, 0.1283], ["Si", 0.375, 0.375, 0.1283], ["Si", 0.125, 0.625, 0.1283], ["Si", 0.375, 0.875, 0.1283], ["Si", 0.625, 0.125, 0.1283], ["Si", 0.875, 0.375, 0.1283], ["Si", 0.625, 0.625, 0.1283], ["Si", 0.875, 0.875, 0.1283], ["Si", 0.999, 0.0016, 0.0851], ["Si", 0.2429, 0.2538, 0.0859], ["Si", 0.0075, 0.4951, 0.0855], ["Si", 0.2507, 0.7451, 0.0855], ["Si", 0.5045, 0.9981, 0.0874], ["Si", 0.7506, 0.246, 0.0843], ["Si", 0.5031, 0.499, 0.0844], ["Si", 0.7494, 0.7467, 0.0859], ["Si", 0.1232, 0.3725, 0.0377], ["Si", 0.3726, 0.1236, 0.0497], ["Si", 0.1218, 0.8694, 0.0447], ["Si", 0.375, 0.6214, 0.0414], ["Si", 0.6223, 0.3667, 0.0411], ["Si", 0.8732, 0.12, 0.0396], ["Si", 0.6218, 0.8699, 0.0435], ["Si", 0.8803, 0.6191, 0.0457], ["Si", 0.9774, 0.2624, 0.9946], ["Si", 0.2629, 0.9879, 0.0082], ["Si", 0.9779, 0.7643, 0.0029], ["Si", 0.2796, 0.4741, 0.9981], ["Si", 0.4709, 0.2507, 0.0021], ["Si", 0.7658, 0.9662, 0.9994], ["Si", 0.4727, 0.7728, 0.0004], ["Si", 0.7753, 0.4774, 0.0049], ["Ta", 0.6711, 0.0232, 0.68], ["Ta", 0.2742, 0.7665, 0.5354], ["La", 0.3779, 0.4886, 0.7764], ["O", 0.7968, 0.4148, 0.8925], ["O", 0.7093, 0.009, 0.9549], ["La", 0.8488, 0.4115, 0.5212], ["O", 0.2492, 0.5312, 0.9516], ["O", 0.5952, 0.0871, 0.8777], ["La", 0.9487, 0.4358, 0.6655], ["O", 0.3367, 0.48, 0.8514], ["O", 0.2316, 0.7362, 0.4771], ["O", 0.4982, 0.2443, 0.5305], ["O", 0.2273, 0.1393, 0.7025], ["O", 0.0156, 0.2695, 0.7043], ["O", 0.7486, 0.2202, 0.5509], ["O", 0.1852, 0.6431, 0.7974], ["O", 0.2506, 0.5044, 0.5333], ["O", 0.0299, 0.2947, 0.5405], ["O", 0.0803, 0.9226, 0.699], ["O", 0.8602, 0.7587, 0.5747], ["O", 0.3686, 0.8883, 0.9903], ["O", 0.3806, 0.8845, 0.4423], ["O", 0.5067, 0.5389, 0.7018], ["O", 0.0296, 0.7367, 0.6403], ["O", 0.0949, 0.9406, 0.9075], ["O", 0.95, 0.0578, 0.5593], ["O", 0.2251, 0.9072, 0.8077], ["O", 0.448, 0.7201, 0.5287], ["O", 0.7354, 0.0845, 0.6285], ["O", 0.9918, 0.5231, 0.4794], ["O", 0.7395, 0.3667, 0.7156], ["Ta", 0.1369, 0.4094, 0.565], ["Ta", 0.3886, 0.1897, 0.6886], ["O", 0.8685, 0.8771, 0.4383], ["O", 0.0865, 0.1386, 0.859], ["O", 0.0731, 0.4903, 0.878], ["Ta", 0.0153, 0.7028, 0.5823], ["Ta", 0.6689, 0.5354, 0.7176], ["O", 0.6748, 0.8587, 0.6837], ["La", 0.3597, 0.0888, 0.8266], ["O", 0.8529, 0.0127, 0.7025], ["Ta", 0.6262, 0.1391, 0.5112], ["O", 0.4214, 0.8733, 0.856], ["O", 0.4888, 0.0528, 0.6728], ["O", 0.825, 0.1633, 0.8707], ["La", 0.2283, 0.8386, 0.6528], ["O", 0.2867, 0.6851, 0.6819], ["La", 0.493, 0.9508, 0.9244], ["O", 0.5574, 0.1706, 0.8029], ["O", 0.9573, 0.7695, 0.7755], ["O", 0.2927, 0.9274, 0.5475], ["La", 0.8809, 0.7743, 0.6989], ["O", 0.9882, 0.1151, 0.6399], ["O", 0.2679, 0.2857, 0.559], ["La", 0.1535, 0.1014, 0.5248], ["La", 0.3455, 0.5091, 0.6504], ["La", 0.0133, 0.9716, 0.8128], ["O", 0.6415, 0.6397, 0.8714], ["Ta", 0.31, 0.7672, 0.8285], ["O", 0.4596, 0.4662, 0.5823], ["Ta", 0.1481, 0.2859, 0.748], ["O", 0.5875, 0.6049, 0.4416], ["O", 0.2203, 0.7115, 0.8811], ["O", 0.0131, 0.2074, 0.9483], ["O", 0.6757, 0.9932, 0.5336], ["O", 0.9968, 0.5849, 0.7211], ["La", 0.8651, 0.8967, 0.5181], ["Ta", 0.0714, 0.7763, 0.9031], ["Ta", 0.2295, 0.4631, 0.8956], ["O", 0.997, 0.5343, 0.5674], ["O", 0.866, 0.3724, 0.4401], ["Ta", 0.4013, 0.3932, 0.5369], ["O", 0.0776, 0.8035, 0.5387], ["O", 0.3147, 0.0753, 0.896], ["O", 0.1465, 0.4289, 0.6232], ["O", 0.5254, 0.753, 0.9541], ["O", 0.2043, 0.0665, 0.9704], ["Ta", 0.5858, 0.6467, 0.5], ["O", 0.4251, 0.6896, 0.7959], ["O", 0.8735, 0.8646, 0.9897], ["O", 0.5978, 0.4422, 0.7746], ["O", 0.0181, 0.0166, 0.4744], ["O", 0.7766, 0.2447, 0.7968], ["O", 0.0321, 0.7148, 0.9573], ["O", 0.2195, 0.2022, 0.4694], ["O", 0.8811, 0.328, 0.6083], ["O", 0.7745, 0.5798, 0.6734], ["O", 0.3729, 0.3685, 0.4417], ["Ta", 0.8615, 0.1619, 0.5957], ["O", 0.7739, 0.9581, 0.8153], ["Ta", 0.0246, 0.6049, 0.7783], ["O", 0.7192, 0.6703, 0.7498], ["O", 0.73, 0.2146, 0.47], ["Ta", 0.0115, 0.0805, 0.6979], ["O", 0.2278, 0.7005, 0.5894], ["O", 0.048, 0.1168, 0.7608], ["O", 0.387, 0.2904, 0.6448], ["O", 0.2213, 0.297, 0.9092], ["O", 0.2488, 0.3966, 0.7182], ["La", 0.7075, 0.2182, 0.9323], ["Ta", 0.6732, 0.5178, 0.9105], ["O", 0.6616, 0.1201, 0.7288], ["Ta", 0.1565, 0.1288, 0.914], ["O", 0.6933, 0.5595, 0.5314], ["La", 0.9433, 0.3448, 0.8431], ["O", 0.4721, 0.273, 0.7315], ["O", 0.8628, 0.3641, 0.9847], ["O", 0.5167, 0.1659, 0.9637], ["O", 0.4796, 0.4912, 0.4908], ["O", 0.3748, 0.3606, 0.9895], ["O", 0.9488, 0.7769, 0.8642], ["O", 0.7272, 0.5619, 0.9656], ["O", 0.5319, 0.0621, 0.4668], ["O", 0.0678, 0.4077, 0.781], ["La", 0.756, 0.7244, 0.8189], ["O", 0.5627, 0.3966, 0.9191], ["Ta", 0.6417, 0.2769, 0.7577], ["Ta", 0.7066, 0.107, 0.8326], ["O", 0.2667, 0.2474, 0.7895], ["O", 0.8939, 0.551, 0.8128], ["O", 0.7075, 0.7665, 0.4784]]}, "structure_after_r2scan": {"lattice_angstrom": [[10.88, 0.0, 0.0], [0.0, 10.88, 0.0], [0.0, 0.0, 31.796]], "sites_fractional": [["Si", 0.9817, 0.982, 0.4251], ["Si", 0.2679, 0.2718, 0.4272], ["Si", 0.9656, 0.4822, 0.4313], ["Si", 0.276, 0.7782, 0.4282], ["Si", 0.4751, 0.9938, 0.4261], ["Si", 0.7713, 0.2635, 0.4212], ["Si", 0.4802, 0.4849, 0.4317], ["Si", 0.7585, 0.7791, 0.4257], ["Si", 0.1189, 0.3815, 0.3887], ["Si", 0.3671, 0.1292, 0.3833], ["Si", 0.1261, 0.873, 0.3855], ["Si", 0.3709, 0.6221, 0.3877], ["Si", 0.6167, 0.3729, 0.3866], ["Si", 0.8819, 0.1251, 0.3814], ["Si", 0.618, 0.8834, 0.3843], ["Si", 0.8659, 0.6257, 0.3874], ["Si", 0.0062, 0.2544, 0.3417], ["Si", 0.2471, 0.9993, 0.3416], ["Si", 0.998, 0.7461, 0.3434], ["Si", 0.2453, 0.5016, 0.3434], ["Si", 0.4993, 0.248, 0.3417], ["Si", 0.749, 0.0012, 0.3413], ["Si", 0.4975, 0.747, 0.3432], ["Si", 0.7447, 0.4985, 0.3433], ["Si", 0.125, 0.125, 0.2994], ["Si", 0.375, 0.375, 0.2994], ["Si", 0.125, 0.625, 0.2994], ["Si", 0.375, 0.875, 0.2994], ["Si", 0.625, 0.125, 0.2994], ["Si", 0.875, 0.375, 0.2994], ["Si", 0.625, 0.625, 0.2994], ["Si", 0.875, 0.875, 0.2994], ["Si", 0.0, 0.0, 0.2566], ["Si", 0.25, 0.25, 0.2566], ["Si", 0.0, 0.5, 0.2566], ["Si", 0.25, 0.75, 0.2566], ["Si", 0.5, 0.0, 0.2566], ["Si", 0.75, 0.25, 0.2566], ["Si", 0.5, 0.5, 0.2566], ["Si", 0.75, 0.75, 0.2566], ["Si", 0.125, 0.375, 0.2139], ["Si", 0.375, 0.125, 0.2139], ["Si", 0.125, 0.875, 0.2139], ["Si", 0.375, 0.625, 0.2139], ["Si", 0.625, 0.375, 0.2139], ["Si", 0.875, 0.125, 0.2139], ["Si", 0.625, 0.875, 0.2139], ["Si", 0.875, 0.625, 0.2139], ["Si", 0.0, 0.25, 0.1711], ["Si", 0.25, 0.0, 0.1711], ["Si", 0.0, 0.75, 0.1711], ["Si", 0.25, 0.5, 0.1711], ["Si", 0.5, 0.25, 0.1711], ["Si", 0.75, 0.0, 0.1711], ["Si", 0.5, 0.75, 0.1711], ["Si", 0.75, 0.5, 0.1711], ["Si", 0.125, 0.125, 0.1283], ["Si", 0.375, 0.375, 0.1283], ["Si", 0.125, 0.625, 0.1283], ["Si", 0.375, 0.875, 0.1283], ["Si", 0.625, 0.125, 0.1283], ["Si", 0.875, 0.375, 0.1283], ["Si", 0.625, 0.625, 0.1283], ["Si", 0.875, 0.875, 0.1283], ["Si", 0.0026, 0.0002, 0.0844], ["Si", 0.2451, 0.2513, 0.0854], ["Si", 0.0089, 0.4964, 0.086], ["Si", 0.2505, 0.7465, 0.0848], ["Si", 0.5083, 0.9941, 0.0869], ["Si", 0.7523, 0.2451, 0.0846], ["Si", 0.5041, 0.4987, 0.0846], ["Si", 0.7512, 0.7468, 0.0851], ["Si", 0.1247, 0.3755, 0.038], ["Si", 0.3764, 0.1187, 0.0493], ["Si", 0.1259, 0.8716, 0.0415], ["Si", 0.3792, 0.6244, 0.0414], ["Si", 0.6257, 0.3673, 0.0414], ["Si", 0.8774, 0.1224, 0.0398], ["Si", 0.6279, 0.8711, 0.0408], ["Si", 0.8883, 0.6245, 0.0452], ["Si", 0.9809, 0.2652, 0.9955], ["Si", 0.276, 0.9828, 0.0049], ["Si", 0.9783, 0.7714, 0.9991], ["Si", 0.2818, 0.4783, 0.999], ["Si", 0.4693, 0.2536, 0.0032], ["Si", 0.7697, 0.9776, 0.9974], ["Si", 0.4836, 0.7654, 0.9976], ["Si", 0.7819, 0.48, 0.0068], ["Ta", 0.6952, 0.0643, 0.6789], ["Ta", 0.2796, 0.7794, 0.5321], ["La", 0.405, 0.505, 0.7776], ["O", 0.7746, 0.4802, 0.8948], ["O", 0.7086, 0.0328, 0.955], ["La", 0.855, 0.4362, 0.5268], ["O", 0.2623, 0.5374, 0.9518], ["O", 0.606, 0.1168, 0.8769], ["La", 0.9471, 0.4582, 0.6656], ["O", 0.345, 0.4881, 0.8494], ["O", 0.2308, 0.7374, 0.4754], ["O", 0.5109, 0.2558, 0.5286], ["O", 0.2433, 0.1615, 0.6968], ["O", 0.0373, 0.301, 0.7038], ["O", 0.7681, 0.2307, 0.544], ["O", 0.2084, 0.6724, 0.7945], ["O", 0.2459, 0.4906, 0.5315], ["O", 0.0278, 0.2863, 0.5507], ["O", 0.1015, 0.9495, 0.6911], ["O", 0.8666, 0.7446, 0.5659], ["O", 0.3816, 0.8816, 0.9851], ["O", 0.3787, 0.8846, 0.4406], ["O", 0.5246, 0.5702, 0.7026], ["O", 0.0342, 0.7595, 0.6346], ["O", 0.1278, 0.9382, 0.9098], ["O", 0.9554, 0.0562, 0.56], ["O", 0.2608, 0.9295, 0.8041], ["O", 0.451, 0.7334, 0.5242], ["O", 0.7554, 0.1166, 0.6258], ["O", 0.987, 0.5294, 0.4786], ["O", 0.768, 0.4115, 0.7169], ["Ta", 0.1475, 0.4012, 0.5704], ["Ta", 0.4024, 0.2344, 0.694], ["O", 0.8704, 0.8803, 0.4371], ["O", 0.0773, 0.128, 0.862], ["O", 0.0886, 0.5498, 0.8815], ["Ta", 0.0257, 0.7098, 0.5783], ["Ta", 0.6858, 0.5753, 0.7202], ["O", 0.6974, 0.8996, 0.6835], ["La", 0.3987, 0.1065, 0.8255], ["O", 0.8821, 0.0458, 0.6973], ["Ta", 0.6309, 0.1415, 0.5092], ["O", 0.4482, 0.8993, 0.856], ["O", 0.5174, 0.103, 0.6805], ["O", 0.8251, 0.2243, 0.8794], ["La", 0.2385, 0.8669, 0.6434], ["O", 0.3146, 0.7191, 0.6733], ["La", 0.5084, 0.9784, 0.9246], ["O", 0.5954, 0.1929, 0.8015], ["O", 0.9815, 0.796, 0.771], ["O", 0.2977, 0.939, 0.5479], ["La", 0.8992, 0.8076, 0.6974], ["O", 0.013, 0.1569, 0.6351], ["O", 0.278, 0.2807, 0.5613], ["La", 0.153, 0.1028, 0.5242], ["La", 0.3651, 0.5347, 0.6487], ["La", 0.0447, 0.9878, 0.8078], ["O", 0.6548, 0.702, 0.8746], ["Ta", 0.3383, 0.7901, 0.8281], ["O", 0.4589, 0.4787, 0.5789], ["Ta", 0.1611, 0.3053, 0.7505], ["O", 0.5925, 0.6023, 0.4395], ["O", 0.2564, 0.7299, 0.8797], ["O", 0.0315, 0.2077, 0.9514], ["O", 0.6783, 0.0003, 0.5348], ["O", 0.0249, 0.607, 0.7187], ["La", 0.866, 0.9054, 0.5171], ["Ta", 0.0963, 0.7761, 0.9007], ["Ta", 0.2398, 0.4813, 0.8947], ["O", 0.0183, 0.5371, 0.5682], ["O", 0.8613, 0.3706, 0.4421], ["Ta", 0.4027, 0.396, 0.5352], ["O", 0.0844, 0.8187, 0.5363], ["O", 0.3263, 0.1079, 0.8922], ["O", 0.1651, 0.4393, 0.6268], ["O", 0.5383, 0.7269, 0.9515], ["O", 0.2323, 0.0699, 0.9669], ["Ta", 0.5859, 0.651, 0.4972], ["O", 0.4531, 0.7061, 0.7974], ["O", 0.8731, 0.8714, 0.9852], ["O", 0.6284, 0.4814, 0.7756], ["O", 0.0192, 0.0213, 0.4726], ["O", 0.8053, 0.2826, 0.8013], ["O", 0.0357, 0.7218, 0.9541], ["O", 0.2197, 0.2117, 0.4703], ["O", 0.8716, 0.3581, 0.607], ["O", 0.7916, 0.6188, 0.6748], ["O", 0.3767, 0.3686, 0.4394], ["Ta", 0.8804, 0.1886, 0.5907], ["O", 0.8097, 0.9962, 0.8211], ["Ta", 0.0488, 0.6311, 0.7757], ["O", 0.7372, 0.7131, 0.7508], ["O", 0.7316, 0.1862, 0.4633], ["Ta", 0.0414, 0.1127, 0.6923], ["O", 0.2355, 0.7041, 0.5839], ["O", 0.0696, 0.1395, 0.7566], ["O", 0.4214, 0.323, 0.6477], ["O", 0.1969, 0.3185, 0.9015], ["O", 0.2849, 0.3959, 0.7192], ["La", 0.6856, 0.2749, 0.9321], ["Ta", 0.6455, 0.5835, 0.9177], ["O", 0.711, 0.1719, 0.7258], ["Ta", 0.1634, 0.1343, 0.9128], ["O", 0.685, 0.5623, 0.5308], ["La", 0.9342, 0.4059, 0.8534], ["O", 0.504, 0.3061, 0.7374], ["O", 0.8657, 0.3668, 0.9827], ["O", 0.5106, 0.1829, 0.9607], ["O", 0.4741, 0.4986, 0.4883], ["O", 0.3723, 0.3614, 0.9904], ["O", 0.9832, 0.7978, 0.8588], ["O", 0.7285, 0.5718, 0.9709], ["O", 0.5235, 0.0594, 0.4691], ["O", 0.0951, 0.4344, 0.7826], ["La", 0.7798, 0.7557, 0.8216], ["O", 0.5415, 0.4525, 0.9186], ["Ta", 0.6758, 0.3116, 0.759], ["Ta", 0.7356, 0.1435, 0.8369], ["O", 0.282, 0.2469, 0.7883], ["O", 0.9128, 0.5818, 0.81], ["O", 0.7105, 0.7673, 0.4762]]}, "definitions": "The barrier for holes is the channel's valence edge less the insulator's, and that for electrons is the insulator's conduction edge less the channel's. By our own rule, the glass's valence edge passes over one filled level for every 20 anions, which in oxides usually puts it 0.2 to 0.7 eV under the highest, and with nitrogen can put it further. Its conduction edge passes over up to as many empty levels that are spread over fewer than ten atoms.", "run_times": ["r²SCAN and HSE06 on the channel's crystal in our DFT code (8 atoms): 26 s on 16 vCPUs (Intel Xeon).", "melt, quench and vibrations of the glass with PET-MAD, 6 runs (93 atoms): 1,301 to 1,402 s each on 4 vCPUs (AMD EPYC).", "r²SCAN relaxation of the glass in our DFT code, 6 runs (93 atoms): 274 to 782 s each on 16 vCPUs (AMD EPYC, Intel Xeon).", "levels of the glass in our DFT code, once with HSE06 and twice with dielectric-dependent PBE0, 6 runs (93 atoms): 253 to 1,895 s each on 16 vCPUs (AMD EPYC, Intel Xeon).", "melt and quench of the insulator on the channel with PET-MAD, 10 runs (209 atoms): 446 to 1,319 s each on 16 vCPUs (AMD EPYC, Intel Xeon).", "r²SCAN relaxation of the stack in our DFT code, 10 runs (209 atoms): 156 to 554 s each on 16 vCPUs (AMD EPYC, Intel Xeon)."]}